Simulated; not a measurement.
{"formula": "RbYSe4", "space_group": "P4/nbm", "property": "band gap under pressure", "method": {"name": "r²SCAN+rVV10, from cells of slightly less and more volume with the shape and atoms relaxed, at 0 K", "program": "dft", "known_error": "In our tests of r²SCAN on nine mostly stiff crystals without moments, the gap's dE/d ln V was on average 1.0 eV from the measured one and its dE/dP 7 meV per GPa, though a soft crystal's error per GPa can be many times that."}, "caution": "Some of these results are doubtful; see the notes after them.", "structure": {"origin_choice": 2, "cell": {"a": 6.258, "c": 8.495}, "sites": [["Rb", "2a", 0.25, 0.25, 0], ["Y", "2b", 0.25, 0.25, 0.5], ["Se", "8m", 0.1144, 0.8856, 0.2989]], "relaxed_in": "r²SCAN+rVV10", "starting_structure": "a calculated one, made by putting other elements into a structure from the Materials Project or the Crystallography Open Database and relaxing it with the learned potential PET-OMat"}, "values": {"gap_slope_with_pressure_meV_per_GPa": -13.0, "gap_slope_with_log_volume_eV": 0.5, "least_direct_gap_slope_with_log_volume_eV": 0.95, "hydrostatic_bulk_modulus_GPa": 38.7}, "ground_state": {"method": "r²SCAN+rVV10", "program": "dft", "energy_above_hull_meV_per_atom": 0, "band_gap_eV": 0.76, "magnetic_order": "none"}, "notes_on_the_results": {"notes": ["With 2% less and more volume (steps of 0.02 in ln V), and the shape and atoms relaxed, the pressure changes by +0.81 and −0.74 GPa, which is a bulk modulus of 38.7 GPa. Each 1% of volume changes a by 0.24% and c by 0.53%.", "The r²SCAN+rVV10 gap changes by −10 meV when squeezed and by +10 meV when stretched, so dE/d ln V is 0.50 eV and dE/dP is −13.0 meV per GPa.", "The least direct gap changes by −21 meV when squeezed and by +17 meV when stretched, so its dE/d ln V is 0.95 eV and its dE/dP is −24.4 meV per GPa.", "A slope of under 1 eV in the volume is within the method's error, so even its sign is unsure.", "The remaining notes are on the crystal's structure and ground state.", "At its size, the gap in r²SCAN+rVV10 is typically 20 to 40% too narrow, by our tests, and can be under half the real one."]}, "run_times": {"this_property": ["r²SCAN+rVV10 relaxation in a fixed cell, 5 runs (12 atoms, 108 k-points): from 4 s (1 step) to 18 s (3 steps) on 16 vCPUs, summing to 54 s.", "r²SCAN+rVV10 single point with band energies, 3 runs (12 atoms, 64 k-points, bands at 17 k-points): 7 to 10 s each on 4 vCPUs (AMD EPYC), summing to 25 s.", "Together these used 16 vCPU-minutes."]}}